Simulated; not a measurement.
{"formula": "ScAgIn", "space_group": "P-6m2", "property": "optical response and colour of a metal", "method": {"name": "r²SCAN", "program": "dft", "known_error": "In our tests on 21 metals, its reflectance near 633 nm missed the measured one by 4 percentage points in the median, but by 19 to 28 in copper, TiN and AuAl₂, and in an earlier test by 38 in VN."}, "notes": ["The spectrum is that of independent particles, without local fields or spin–orbit coupling. The free electrons' damping isn't calculated, but taken as 0.1 eV. The transitions between bands are smeared by 0.1 eV, and their lifetimes, which would smooth peaks and dips, are left out.", "A reflectance is a flat surface's at normal incidence, and the colour is that of its mirror reflection in daylight. They and ε are means over polarisations. The film is free-standing and has that mean ε, and the sunlight is AM1.5G. The sphere is far smaller than the wavelength, and a value for a range is a mean over photon energy. The dip is the lowest clear local minimum from 390 to 750 nm, and its place is only rough.", "r²SCAN puts the filled d bands of Ag too high, so any transitions from them begin too low, in a true metal by some tenths of an eV. These are the figures of the magnetic order that is given, and can change much with that order. The plasma energy and colour can be far off if the moments are false.", "The lowest plasmon is taken as the first energy at which ε₁ rises through zero with an ε₂ under 2, or under 5 if that zero is sharp. The strongest peak of energy loss can lie far higher. Over 8 eV ε₁ often grazes zero, so the plasmon can be many eV wide, and another zero could have counted. Its energy hasn't been tested against measurement.", "The remaining notes are on the crystal's structure and ground state.", "r²SCAN can give a metal moments that are too large, or that the real one lacks, and can choose the wrong order."], "caution": "The crystal's structure or ground state is in some doubt; see the notes after the results.", "structure": {"cell": {"a": 4.739, "c": 3.215}, "sites": [["Sc", "1a", 0, 0, 0], ["Ag", "1d", "1/3", "2/3", 0.5], ["In", "1f", "2/3", "1/3", 0.5]], "relaxed_in": "r²SCAN", "starting_structure": "a calculated one from the Alexandria database"}, "values": {"unscreened_plasma_energy_of_free_electrons_eV": 4.55, "least_unscreened_plasma_energy_over_polarisations_eV": 3.69, "polarisation_of_plasmon_and_onset": "along c", "lowest_plasmon_eV": 11.72, "interband_onset_eV": null, "reflectance_percent": {"450 nm": 40, "550 nm": 51, "633 nm": 60, "650 nm": 61}, "permittivity_at_633_nm": {"ε1": -6.6, "ε2": 16}, "dip_in_reflectance": {"wavelength_nm": 430, "reflectance_percent": 39}, "interband_ε2": {"0.5 eV": 11, "0.75 eV": 7.1, "1 eV": 16, "1.25 eV": 23, "1.5 eV": 36, "2 eV": 15, "3 eV": 11, "5 eV": 7.1}, "plasmonic_quality_−ε1/ε2_at_633_nm": 0.41, "colour_CIELAB": {"L*": 77, "a*": 3, "b*": 11, "C*": 11}, "sunlight_absorbed_by_an_opaque_piece_percent": 45, "daylight_through_a_10_nm_film_percent": 34, "width_of_hyperbolic_range_eV": 0.0, "absorption_of_a_small_sphere_in_water_um2_per_um3": {"400 to 700 nm": 20, "700 to 1350 nm": 4.3}, "mean_interband_ε2_from_800_to_2500_nm": 18}, "ground_state": {"method": "r²SCAN", "program": "dft", "energy_above_hull_meV_per_atom": 21, "magnetic_order": "ferromagnetic"}, "notes_on_the_results": {"notes": ["The free electrons' plasma energy is 4.55 eV (3.7 across c and 5.9 along c). The plasmon is given for light polarised along c, where the crystal conducts best. That polarisation's ε₁ first rises through zero at 1.26 eV, but with an ε₂ of 23 that is too damped to count as a plasmon. The lowest zero that is sharp, or has little loss, is the plasmon at 11.72 eV.", "Up to 8 eV, the mean ε₂ of the transitions between bands has local peaks of 37 at 1.5 eV and 15 at 4.0 eV. For light polarised along c, the ε₂ of the transitions between bands is already over 1 at 0.3 eV, the lowest energy that is looked at, so no onset is given. A clear window, in which it stays under 1 just above the plasmon, is looked for only where the plasmon lies under 5 eV.", "At 633 nm, by axis, ε is −3.9 + 16i across c and −12 + 16i along c. Depending on the polarisation, it reflects 55% across c and 68% along c, a contrast of 12 points by the unrounded values.", "The absorption of a small sphere of it in water has no strong, clear peak between 0.5 and 5 eV, but rises to 75 μm² per μm³ by 5 eV. The sphere's plasmon needs ε₁ near −3.5 and a small ε₂.", "From 2.29 eV to 2.94 eV, ε₁ is negative for one polarisation and positive for another, and that is the widest of several such stretches. But to count as hyperbolic it has to be larger in size than ε₂ in both, and no such range is 0.05 eV wide. Within that stretch it comes nearest at 2.73 eV, where ε is 3.5 + 10i across c and −2.6 + 7.7i along c.", "The remaining notes are on the crystal's structure and ground state.", "Another structure of this formula, one from OQMD in space group P-62m, lies 12 meV per atom below the crystal."]}, "run_times": {"this_property": ["r²SCAN single point with independent-particle optics (3 atoms, 4,116 k-points, 47 bands, k·p interpolation between the k-points, spin-polarised): 81 s on 4 vCPUs (AMD EPYC)."]}}